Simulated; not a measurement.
{"film": "amorphous In–Sn–Zn oxide (In:Sn:Zn = 3:1:2)", "defect": "one added H", "series": "Added H atoms in amorphous In–Sn–Zn oxide (In:Sn:Zn = 3:1:2), from site to site", "method": "Plane-wave PAW DFT in our DFT code, at the one k-point (¼, ¼, ¼) and at the film's own fixed lattice. r²SCAN found the structures, with the middle of a smooth cutoff at 330 eV in the searches and then at 540 eV. HSE06, DD-PBE0 and HISS are single points at those structures, at 510 eV. DD-PBE0 has 1/ε∞ = 0.251 of exact exchange, by the film's calculated ε∞, and HISS is a double range-separated hybrid. An even number of electrons was relaxed without spin, and then tested for a lower magnetic state in r²SCAN, but in the hybrids only at saddles with a narrow gap. \"HSE06, relaxed\" is no single point, but has each structure converged again in HSE06. At each charge DFT relaxed starting structures about the site, and for a full shell that stayed there a learned potential proposed more. The lowest form at the site was taken, which needn't be the lowest in the cell. Where hops were searched, it then settled, step by step, into any lower minimum that it reaches with its electrons kept, either over less than 0.2 eV or, if that minimum is no hop away, by a way no higher than its lowest hop. Values are for the settled form unless they say otherwise. H was searched throughout one sphere, of radius 3.5 Å about an O, so its forms lie at different places. At +1 it's a hydroxyl. At −1 it was searched as H⁻ on metal, and separately as a hydroxyl beside two electrons that metals trap within 4.2 Å of the H, and a level takes the lower of those in each method unless it says otherwise. That second search mostly began by drawing two metals together as the O between them made way, or by making room for a lone pair on any Sn, Sb or Ge. It had no learned potential, hops or settling, so how fast its form arises is unknown, and charge 0 wasn't started from it. A formation energy has the Fermi level at the conduction edge, counts O from ½O₂ and H from ½H₂ at rest, and has Kumagai and Oba's correction for a charge's images. A level (q/q′) is the Fermi level at which those charges tie. Levels are counted from the same method's conduction edge in the perfect cell, with its atoms at rest, so a negative one is in the gap and a positive one in the band. That edge is at Γ, from a 2×2×2 mesh. Electrons that spread over more than a quarter of the atoms are the band's, and give no value. Atoms' shares and charges, lengths and harmonic wavenumbers are r²SCAN's. A free energy adds the ideal gas and three modes for each atom that comes or goes, and no other change in the film's vibrations or edges. To see whether the glass itself had relaxed, each full shell's form was undone, with any missing O put back in the best of up to 25 holes. A form one hop away wasn't, and may include such a gain. It's the end of one of the lowest few hops, and others may end lower. A metal counts as bonded to O and to H within 2.65 and 2.45 Å for In, 2.6 and 2.35 Å for Sn and 2.5 and 2.25 Å for Zn. A bond to O is broken or made if it passes that by 0.15 Å on both sides. Coordinates are in Å from the O, the vacant site, the H or the middle of two H.", "film's_making": "The film is modelled by 6 cubic and periodic cells of 145 atoms, with no surface and no hydrogen of their own. They're fully oxidised (In at +3, Sn at +4, Zn at +2), so no cation dopes them, and they have no carriers. A learned potential cooled each from a melt, at 30 K/ps from 1,900 to 700 K, at no pressure. Its cations began mixed at random, and cells so small can't show whether they would separate. r²SCAN relaxed the cells to zero pressure, though a cube keeps a shear stress, mostly of 1 to 2 GPa, and aged them: it put a vacancy (neutral, and +2) or a proton at each O, or a hydride beside each metal atom, relaxed, undid that and relaxed again, and kept forms that were over 0.04 eV lower with no O–O or metal–metal bond. A wider search can still find lower ones. A sputtered or ALD film isn't made so, and its structure may differ.", "known_errors": "A random sample of defects was repeated, across some tens of amorphous oxides of In or Sn with various other cations. At the same structures, 34 r²SCAN levels differed in VASP by 0.03 eV, and 70 formation energies by 0.05 (root mean squares; 2 and 4% of the gap). From each method's conduction edge, 136 levels lay on average 0.53 eV higher in r²SCAN than in the RPA with G₀W₀'s edge, and 0.38 higher in HSE06 (20 and 14% of G₀W₀'s gap). DD-PBE0's and HISS's differed from the RPA's by 2 and 4% of it (root mean squares), though their gaps are 19 and 23% wider. None of those was a one-electron level, or that of a hydroxyl's own search. At 16 sites in ten oxides with other cations than In, Ga and Zn, about 50% more starts were added to r²SCAN's search for a hydroxyl at −1. Fourteen kept their energy within 0.05 eV. One came out 0.09 eV higher, and one 0.74 lower, which lowers its level by about a third of r²SCAN's gap. The following tests are of the same methods in amorphous In–Ga–Zn oxides. At 34 sites r²SCAN's search was repeated with twice the effort and another seed. Of their 60 forms, 49 kept their energy within 0.05 eV. Seven came out lower, by up to 0.4 eV (about 30% of r²SCAN's gap), and four higher, by up to 0.75. Forms in five compositions were relaxed again in cells eight times as large, in r²SCAN at the lower cutoff and with no new search. Some bare vacancies then gave their electrons to the band, and fell by 0.4 to 1.5 eV (30% of r²SCAN's gap or more), so the small cell can hold forms that a film wouldn't. They were all three neutral ones whose filled level lay within 0.3 eV of the conduction edge, three of 13 from there to 0.7, and seven of nine at +1 within 0.6, but none of 13 deeper forms. With electrons kept at the defect, 39 levels moved by 0.05 eV (root mean square; 4% of that gap), and 81 formation energies by 0.06, but 20 others, in which more than five atoms move over 0.5 Å, by 0.18 (15%). Those tests were made before the hydroxyl was searched at −1. With about twice the starts its energy stayed within 0.05 eV at 17 of 24 sites, fell at six, by up to 0.3 eV (about 25% of r²SCAN's gap), and rose at one, by 0.4. A site then also starts from the whole cell's other minima, which lowered about one in eight, by a median of 0.3 eV and up to 1.2. Others may be missed by as much. In cells eight times as large, 20 forms with two electrons trapped beside one H were relaxed again too. Five of the nine whose filled level lay over r²SCAN's conduction edge or within 0.3 eV of it gave them to the band, but none of 11 deeper ones. With their electrons kept, their levels moved by 0.05 eV (root mean square; 3% of r²SCAN's gap). With the hydroxyl, 13 r²SCAN levels differed in VASP by 0.02 eV (2% of the gap), and 11 lay on average 0.57 eV over the RPA's, HSE06's 0.36 over, DD-PBE0's 0.04 under and HISS's 0.06 over (19, 12, 1 and 2% of G₀W₀'s gap). The correction for images puts its whole charge at the H, which by a model of two point charges lowers its level by about 0.02 eV.", "lab_check": "Nothing that this method gives for defects in this film has been checked against measurements. Against six measured amorphous oxides with Sn or Mg, HSE06's gaps were on average 31% too narrow, and HISS's and DD-PBE0's 12 and 15% off (root mean squares). What follows is of the same method in oxides of In, Ga and Zn alone. We found no measured thermodynamic level or formation energy of this defect in an amorphous film, so those and their trends with composition are unchecked. r²SCAN and HSE06 make H a shallow donor in crystalline ZnO, In₂O₃ and β-Ga₂O₃, as H or muonium is observed to be, while DD-PBE0 and HISS put its (+1/−1) level 0.3 eV under β-Ga₂O₃'s conduction edge. In dense amorphous InGaZnO₄ each method makes the lowest H⁺ stabler than the lowest H⁻ up to the conduction edge, in all eight cells, and in HSE06 no neutral atom was stable at any of 58 sites, as measured carriers and muons imply. A hydroxyl beside two trapped electrons, which was searched after that check, is stabler than the cell's lowest H⁺ at the edge in one of them in DD-PBE0 and HISS, and in none in r²SCAN or HSE06. With no bar set, H⁻'s filled level there (at the 50 or so sites where it stood out from the valence band) was on average 27% shallower in HSE06 than a measured state that grows with H but may be OH's, and 3 to 6% deeper in HISS and DD-PBE0. Five of hydrogen's harmonic wavenumbers in crystalline ZnO and In₂O₃ were 5.3% from measured ones in r²SCAN (root mean square, with the stretches' anharmonicity taken out), which just misses our bar of 5%. HSE06's gap of amorphous InGaZnO₄ is 21% under measured ones, and DD-PBE0's and HISS's are 8 to 9% over.", "cell": {"atoms": "In30 Sn10 Zn20 O85", "side_Å": 12.29, "film's_density_g/cm³": 6.55}, "site": "cell 5, site 93, an O that was chosen at random, apart from its cell's others", "cell's_gap_eV": {"r²SCAN": 1.1, "HSE06": 2.13, "DD-PBE0": 2.83, "HISS": 3.09, "HSE06, relaxed": 2.21}, "calculated_static_permittivity_in_the_correction": 14.7, "charges": [{"charge": "+1", "starting_structures": "59, of which 17 went to another place or bonding", "hydrogen_is": "a hydroxyl", "hydrogen": [{"nearest_O_Å": 0.971, "next_O_Å": 2.15, "between_those_O_Å": 2.78, "nearest_O's_metals": "In at 2.13 Å (6 O), Zn at 2.18 Å (4 O), In at 2.38 Å (7 O)", "Bader_charge_e": 0.57}], "from_the_chosen_site_Å": 1.42, "film's_change": {"furthest_move": "O by 0.81 Å", "move_over_0.5_Å": "8 O, 2 In, 1 Zn and 1 Sn", "bonds_broken": "2 In–O, 1 Sn–O and 2 Zn–O", "bonds_made": "3 In–O, 2 Sn–O and 2 Zn–O"}, "atoms_within_3.5_Å_xyz": "H 0.00 0.00 0.00; O -0.33 -0.37 0.84; O 0.21 -1.26 -1.74; O 1.13 1.43 -1.28; O -1.25 1.93 0.32; Zn -0.12 1.56 1.83; In 1.39 -1.13 1.83; In -2.59 0.01 0.18; Zn -0.66 0.99 -2.38; In 2.19 -0.39 -1.60; O 1.69 0.97 2.25; O -2.13 -2.18 -0.35; Zn 0.02 2.98 -0.74; Sn -0.28 -2.97 -0.84; O 2.77 -1.41 0.18; O -2.58 0.50 -1.91; O 0.95 -3.13 0.87", "H's_wavenumbers_cm⁻¹": [3630, 1054, 603], "formation_energy_eV": {"r²SCAN": -1.42, "HSE06": -1.08, "DD-PBE0": -0.78, "HISS": -0.53, "HSE06, relaxed": -1.07}, "of_which_the_images'_correction_in_r²SCAN_eV": 0.06}, {"charge": "0", "searched_without": "any start from the hydroxyl beside trapped electrons, which with one electron may be a form too, and the lowest", "starting_structures": "2, of which 2 gave electrons to the conduction band", "no_form": "r²SCAN found none here, and the hybrids weren't tried."}, {"charge": "−1", "searched_as": "H⁻ on metal", "starting_structures": "45, of which 18 gave electrons to the conduction band and 2 went to another place or bonding", "hydrogen_is": "H on metal", "hydrogen": [{"nearest_O_Å": 2.447, "its_metals": "In at 1.83 Å (5 O), In at 1.88 Å (5 O)", "Bader_charge_e": -0.4}], "from_the_chosen_site_Å": 2.75, "film's_change": {"furthest_move": "O by 1.44 Å", "move_over_0.5_Å": "8 O and 2 Zn", "bonds_broken": "3 In–O and 3 Zn–O", "bonds_made": "4 In–O, 1 Sn–O and 4 Zn–O"}, "atoms_within_3.5_Å_xyz": "H 0.00 0.00 0.00; In -0.35 -1.35 1.18; In 0.34 -0.47 -1.79; O -0.02 0.48 2.40; O -0.72 1.42 -1.95; O 1.33 -2.14 -0.28; Zn 1.45 1.65 1.62; O 0.17 2.70 0.46; Zn -1.48 1.58 1.73; O -1.71 -1.27 -1.90; Zn 1.06 2.37 -1.29; O 2.86 0.85 0.57; O -2.56 -1.43 0.90; Zn 2.96 -1.07 0.05; O 1.80 0.98 -2.41; O -2.86 1.60 0.41; Zn -1.69 2.71 -0.86", "H's_wavenumbers_cm⁻¹": [1543, 1145, 535], "highest_filled_Kohn–Sham_level_with_over_8%_on_H,_where_near_or_over_the_valence_edge_eV": {"HSE06": -1.75, "DD-PBE0": -2.44, "HISS": -2.6, "HSE06, relaxed": -1.8}, "formation_energy_eV": {"r²SCAN": 1.49, "HSE06": 1.54, "DD-PBE0": 1.23, "HISS": 1.39, "HSE06, relaxed": 1.49}, "of_which_the_images'_correction_in_r²SCAN_eV": 0.09, "a_lower_form_one_hop_away": {"hop": "from H on metal to a hydroxyl", "barrier_in_r²SCAN_eV": 0.67, "formation_energy_eV": {"r²SCAN": 1.04, "HSE06": 1.08, "DD-PBE0": 0.79, "HISS": 1.18}}}, {"charge": "−1", "searched_as": "a hydroxyl beside two trapped electrons", "starting_structures": "109, of which 80 gave electrons to the conduction band, 9 went to another place or bonding and 1 trapped their charge elsewhere in the film", "hydrogen_is": "a hydroxyl", "hydrogen": [{"nearest_O_Å": 0.971, "next_O_Å": 2.29, "between_those_O_Å": 2.81, "nearest_O's_metals": "Zn at 2.00 Å (4 O), Zn at 2.12 Å (5 O), In at 2.24 Å (5 O)", "Bader_charge_e": 0.56}], "trapped_electrons": {"of_the_highest_filled_level": "In with 4 O has 24% (and gains 0.81 e), In with 5 O has 6% (and gains 0.17 e)", "closest_of_those_metals": "In–In at 3.02 Å, against 3.49 in the perfect film"}, "from_the_chosen_site_Å": 2.16, "film's_change": {"furthest_move": "O by 1.48 Å", "move_over_0.5_Å": "13 O and 3 Zn", "bonds_broken": "6 In–O and 4 Zn–O", "bonds_made": "5 In–O, 1 Sn–O and 6 Zn–O"}, "atoms_within_3.5_Å_xyz": "H 0.00 0.00 0.00; O 0.49 0.46 -0.70; O -1.32 1.40 1.24; Zn -1.05 0.71 -1.96; O -1.11 -1.57 1.37; Zn 0.03 2.41 0.02; O 0.02 -2.08 -1.23; In 2.05 -1.12 -0.92; In 1.12 -1.46 1.93; In -2.79 -0.19 0.88; Zn -0.10 1.31 2.70; O -2.86 0.18 -1.27; O 1.72 2.42 1.09; O -0.94 2.59 -1.70; Sn -1.03 -3.16 -0.02", "H's_wavenumbers_cm⁻¹": [3620, 983, 708], "trapped_electrons'_Kohn–Sham_level_eV": {"r²SCAN": 0.14, "HSE06": -0.28, "DD-PBE0": -0.92, "HISS": -0.66, "HSE06, relaxed": -0.46}, "formation_energy_eV": {"r²SCAN": 0.54, "HSE06": 0.47, "DD-PBE0": 0.18, "HISS": 0.48, "HSE06, relaxed": 0.4}, "of_which_the_images'_correction_in_r²SCAN_eV": 0.06, "relaxed_at_+1,_in_r²SCAN_at_the_lower_cutoff": {"over_the_form_given_at_+1_eV": 0.21, "film's_furthest_atom_from_its_first_place_Å": 1.4}}], "level_(+1/−1)_from_the_conduction_edge_eV": {"r²SCAN": 0.98, "HSE06": 0.78, "DD-PBE0": 0.48, "HISS": 0.51, "HSE06, relaxed": 0.73}, "that_level_with_each_form_at_−1_eV": {"searched as H⁻ on metal": {"r²SCAN": 1.45, "HSE06": 1.31, "DD-PBE0": 1.0, "HISS": 0.96, "HSE06, relaxed": 1.28}, "searched as a hydroxyl beside two trapped electrons": {"r²SCAN": 0.98, "HSE06": 0.78, "DD-PBE0": 0.48, "HISS": 0.51, "HSE06, relaxed": 0.73}}, "that_level_with_the_lower_forms_one_hop_away_eV": {"r²SCAN": 0.98, "HSE06": 0.78, "DD-PBE0": 0.48, "HISS": 0.51, "HSE06, relaxed": 0.73}, "stable_charge_at_the_conduction_edge,_before_any_hop": {"r²SCAN": "+1", "HSE06": "+1", "DD-PBE0": "+1", "HISS": "+1", "HSE06, relaxed": "+1"}, "those_methods_agree_on_it": true, "notes": ["In the first form at −1, the film doesn't go back once the defect is undone, but in r²SCAN stays 0.06 eV over where it began.", "In the second form at −1, in r²SCAN and HSE06, the highest filled level lies over the conduction edge or within 0.3 eV of it, so in a larger cell the band may take its electrons.", "In the second form at −1, the film doesn't go back once the defect is undone, but in r²SCAN stays 0.20 eV over where it began."], "note_on_the_runs": "A run of rough relaxations has up to four, with the time of all and the steps of the longest.", "run_times": ["rough r²SCAN relaxations of a search, in our DFT code, 64 runs (145 to 146 atoms): 67 to 1,417 s each on 4 vCPUs (AMD EPYC, Intel Xeon).", "relaxations with a learned potential, and not DFT, 2 runs (146 atoms): 6 s each on one shared H100.", "r²SCAN relaxation and single point, in our DFT code, 7 runs (145 to 146 atoms): 120 to 702 s each on 8 vCPUs (AMD EPYC, Intel Xeon).", "single points in HSE06, DD-PBE0, HISS, with the search for lower states, in our DFT code, 4 runs (145 to 146 atoms): 38 to 85 s each on one H100.", "HSE06 relaxation and single point, in our DFT code, 4 runs (145 to 146 atoms): 19 to 31 s each on one H100.", "r²SCAN force constants by finite differences, in our DFT code, 3 runs (146 atoms): 291 to 561 s each on 8 vCPUs (AMD EPYC, Intel Xeon).", "the molecule H₂ in each method, in our DFT code (2 atoms): 128 s on 8 vCPUs (AMD EPYC).", "single points in r²SCAN, HSE06, DD-PBE0, HISS, with the search for lower states, in our DFT code (145 atoms): 110 s on one H100.", "single points in HSE06, with the search for lower states, in our DFT code (145 atoms): 33 s on one H100."]}